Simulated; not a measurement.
{"title": "A matched pair for the selective deposition of SiO₂: SiH₃(NiPr₂), with aniline as the inhibitor, on Cu(111) and on SiO₂", "precursor": "SiH₃(NiPr₂) [(diisopropylamino)silane]", "inhibitor": "aniline", "co-reactant": "H₂O [water]", "series": ["Selective deposition: SiH₃(NiPr₂) [(diisopropylamino)silane], after aniline, on two surfaces. The first is each member in turn, and the second is amorphous SiO₂ with 4.1 OH per nm²", "Selective deposition: each precursor, after aniline, on two surfaces. The first is bare Cu(111), and the second is amorphous SiO₂ with 4.1 OH per nm²"], "method": "Plane-wave PAW DFT, on periodic slabs. Learned potentials quenched any glass and proposed the poses and paths, and r²SCAN+rVV10 refined the lowest, so it gives the structures, bond lengths and charges. The other functionals' energies are single points on those structures, with hybrids only where the slab has a gap. A lower pose or path may exist, and only a few sorts of first reaction were searched. On a layer those were up to three sorts at what is left of the surface, and one attack on the inhibitor.", "known_errors": "Such calculations failed our test of whether they predict a measured selectivity. A kinetic rule, which we fixed beforehand, turned their energies into a call of growth on one surface, on the other, or with no selectivity. It was right for 22 of 50 published cases (44%), where always saying “no selectivity” is right for 25. Of the 25 selective cases it got 6 and had 3 backwards, and it called 9 of the other 25 selective. Where all the functionals agreed it was right for 19 of 38. On 24 further cases it got 11, as does that same guess. This tests the slabs, the energies and that rule together, and says nothing of any one energy's accuracy. The simpler comparisons of rates that are given here weren't tested themselves, and neither they nor the methods' agreement should be read as a forecast of whether or where a film grows. Each surface is one small, ideal patch, which is taken to stay as it is. A rate is that of the most reactive site that was found, however scarce, so a face with few such sites can seem as reactive as one with many. Steps, grain boundaries, dirt, later reactions, the precursor's decomposition in the gas and the growth of nuclei are left out, so a ratio of first steps' rates isn't a film's selectivity. This method's transition states missed our check against measurements: r²SCAN+rVV10 put 18 of 19, mostly of small molecules on silicon and metals, lower against the gas than experiments do, and was off by 0.38 eV on average (76% of their mean size, or 3.7 decades in a rate at 250 °C), and rev-vdW-DF2 by 0.30 eV (59%). A second check judged r²SCAN+rVV10's mean errors by pass marks that we fixed beforehand. Its measurements are mostly of small molecules, and its desorptions mostly of weakly bound ones, near 200 K. The 55 free-energy barriers to desorption from metals were 22% off, mostly too high, which passes, but is no better than guessing one value for all (rev-vdW-DF2 was 30% off, mostly too low, and misses). Without Au and Ag r²SCAN+rVV10's error is 32%, which would miss. The 31 on bare oxides and graphite were 18% off, which passes (rev-vdW-DF2 was 29% off, and misses). The 20 prefactors of desorption were 1.5 decades off, mostly too high, which only just passes, but is no better than guessing one value for all. The 16 free-energy barriers to a first reaction on metals were 26% off, mostly too low, which misses (rev-vdW-DF2 was 26% off, mostly too low, and misses). The 14 free-energy barriers to a layer's decomposition on metals were 51% off, mostly too high, which misses, and is no better than guessing one value for all (rev-vdW-DF2 was 50% off, and misses). The worst was four times too high, in a perfect layer that left its fragments no free site, and 3 more layers gave no value. The 10 chances that a precursor reacts at a collision were 4.2 decades off, too high in 8, which misses, and is no better than guessing one value for all (rev-vdW-DF2 was 4.0 decades off, too high in 8, and misses). About half of those references are our estimates from the dose that saturates a face, whereas the calculation is for its best site. The 12 chances that H₂ or CH₄ reacts at a collision with a metal were 1.6 decades off, too high in 12, which passes (rev-vdW-DF2 was 1.0 decades off, too high in 10, and passes). The 43 full layers' densities were 27% off, which misses. On metals the outcome was right for 42 of 43 molecules that react on heating, and 18 of 27 that leave whole, which misses. Another 5 of its slowest cases hadn't ended. No rate was checked for a precursor of Mo, Ru or Hf, on a native oxide, or for any precursor on a layer. The SiO₂ slab isn't in its lowest form. The values here count from the slab as it was prepared, unless they say otherwise.", "definitions": "Energies are electronic ones, in eV, with no zero-point term. A binding energy, a top and a reaction energy count from the surface and the molecule apart, and are negative where they lie lower. A reaction's top is its highest saddle, or what stands in for one, and its products may lie higher still. Its barrier is that top above the whole molecule's bound state, as it's given. No barrier was searched between that state and the gas or a path's start, so the desorption barrier is taken as the binding's size. A reaction's values are those of the site where its path was followed, and its product may lie lower at another. A table of the fastest reaction's rates takes each method's own fastest at each temperature. But on a layer each reaction's way in from the gas was followed too, and gives the top where it's the harder step. A layer's loss counts from the intact layer, with any co-reactant apart. It's that of one of the better-held molecules, so a weaker one may go sooner, and the last ones later. A method that has no value for it is given r²SCAN+rVV10's in the fates. Those and the uptakes are a freshly dosed layer's, before any co-reactant. A star marks what is bound to the surface, and ·H a molecule or ligand that has taken up a hydrogen.", "rates": {"about": "Rates are by transition-state theory, from each named method's energies on r²SCAN+rVV10's structures, with a value for each temperature. The spread is the range of the methods' logarithms. rev-vdW-DF2 and optB88-vdW are close kin, so their agreement shows little. Gases are ideal, with their translation, rigid rotation, symmetry number and spin. Calculated vibrations are r²SCAN+rVV10's harmonic ones, of the whole molecule and of the surface's light atoms that it engages. A small imaginary one counts as real, and any under 50 cm⁻¹ is raised to that. Vibrations from the clean face are r²SCAN+rVV10's harmonic ones for the same sort of state without the inhibitor, so they leave out any entropy that crowding takes. Estimated vibrations come from a rule of ours, which turns a gas's rigid motions into soft vibrations and is fitted to calculated ones, so their prefactors are only typical ones. On 919 calculated states, most of them outside that fit, it misses the free energy's thermal part by 12% on average (about 13-fold in a rate at 280 °C), and by far more with bulky ligands, so it's shifted to match a like calculated state where there is one. Every site is taken to cover 0.2 nm², to match the calculated one, to ignore its neighbours and to trap each molecule that strikes it while it's empty. Desorption follows from that by detailed balance. “At once” marks a constant over kT/h, about 10¹³ s⁻¹, where this theory fails and no spread is given. A reaction's rate is how fast an unreacted site is converted for good, if that were its only reaction. A product can fall back until its by-product leaves, or until a further step uses it up, which is assumed to take a second. Only the time that a site spends unreacted is counted, so a rate can exceed that step's. A reaction with no barrier, whose product lies below the bound molecule, is taken straight from the gas, with no wait as that molecule, so its rate is an upper limit. A layer's group that leaves as a molecule counts as lost only once it's in the gas. An H atom that splits off an arriving molecule on a metal is assumed not to return. The rate includes the wait for a molecule, so it can't exceed the collisions, and methods that all reach that limit may still differ on the barrier. Tunnelling, other conformers and a weakly bound molecule's free gliding are left out, so the spread isn't the whole error. These are single steps on an ideal face, and not rates of growth.", "celsius": [150, 250, 350], "pressures_Pa": {"precursor": 10, "inhibitor": 100, "co-reactant": 100}}, "surfaces": {"Cu(111)": {"is": "bare Cu(111)", "work_function_eV": {"r²SCAN+rVV10": 4.93}}, "SiO₂": {"is": "amorphous SiO₂ with 4.1 OH per nm²", "note": "This is one patch of 1.5 nm² of one glass, whose sites differ from each other and from other patches'. It has strained small rings, and hollows about 5 Å deep.", "its_form_here": "These are the values of another form of the surface, 0.02 eV below the prepared one in r²SCAN+rVV10, to which it relaxed once a molecule was taken off.", "slab's_band_edges_from_the_vacuum_eV": {"r²SCAN+rVV10": {"highest_filled": -7.93, "lowest_empty": -1.73}, "HSE06-D3(BJ)": {"highest_filled": -8.87, "lowest_empty": -1.54}}}}, "precursor_on_the_clean_surfaces": {"Cu(111)": {"cell": "0.88 nm², 64 atoms before the gas, 4×4 k-points and 510 eV", "whole_molecule": {"held_by": "2 bonds between its Si and the face's Cu and 2 bonds between its H and the face's Cu", "shortest_distances_Å": {"its Si to the face's Cu": 2.34, "its H to the face's Cu": 1.61}, "its_most_stretched_bond": "Si–H, by 13%", "bader_charge_of_the_bound_molecule_e": -0.08, "binding_energy_eV": {"r²SCAN+rVV10": -1.24, "rev-vdW-DF2": -0.74, "optB88-vdW": -0.71, "spread": "0.53 eV (43%)"}, "vibrations": "calculated", "desorption": {"log10_prefactor_per_second_at_250_C": 18.7, "log10_rate_constant_per_second": {"r²SCAN+rVV10": [4.0, 6.8, 8.7], "rev-vdW-DF2": [10.0, 11.7, 12.8], "optB88-vdW": [10.2, 11.9, 13.0], "spread": [6.2, 5.1, 4.3]}}}, "fastest_reaction_by_r²SCAN+rVV10_at_250_C": {"equation": "SiH₃(NiPr₂) → SiH₂(NiPr₂)* + H*", "doubts": ["Some of these results are doubtful; see the notes after them."], "sort": "scission of its Si–H bond", "bader_charge_of_the_gas's_atoms_at_its_end_e": -0.22, "reaction_energy_eV": {"r²SCAN+rVV10": -1.7, "rev-vdW-DF2": -1.19, "optB88-vdW": -1.14, "spread": "0.56 eV (33%)"}, "vibrations": "calculated", "notes_on_the_results": {"doubts": ["No barrier was found on the path to its product. By r²SCAN+rVV10 at 250 °C its H could return within a second, so its rate holds only if that H is carried off.", "Its reaction energy is that of a lower form of the product, to which no way was calculated."]}}, "other_reactions": [{"equation": "SiH₃(NiPr₂) → C₆H₁₆NSi* + H*, by C–H scission", "r²SCAN+rVV10": {"reaction_energy_eV": -0.37}}]}, "SiO₂": {"cell": "1.45 nm², 101 atoms before the gas, 1×1 k-points and 540 eV", "whole_molecule": {"held_by": "1 hydrogen bond between its N and the face's H", "shortest_distances_Å": {"its N to the face's H": 1.6}, "bader_charge_of_the_bound_molecule_e": 0.12, "binding_energy_eV": {"r²SCAN+rVV10": -1.1, "rev-vdW-DF2": -1.06, "optB88-vdW": -1.37, "HSE06-D3(BJ)": -1.13, "ωB97M-V": -1.09, "spread": "0.31 eV (28%)"}, "vibrations": "calculated", "desorption": {"log10_prefactor_per_second_at_250_C": 19.4, "log10_rate_constant_per_second": {"r²SCAN+rVV10": [7.3, 9.7, 11.2], "rev-vdW-DF2": [7.8, 10.0, 11.5], "optB88-vdW": [4.0, 7.0, 9.0], "HSE06-D3(BJ)": [6.9, 9.3, 10.9], "ωB97M-V": [7.4, 9.7, 11.3], "spread": [3.8, 3.0, 2.5]}}}, "fastest_reaction_by_r²SCAN+rVV10_at_250_C": {"equation": "O–H* + SiH₃(NiPr₂) → O–SiH₃* + HNiPr₂", "sort": "exchange of its NiPr₂ with the face's O–H", "lengths_at_its_top_Å": {"O–H, parting": 2.19, "H–N, forming": 1.02, "Si–O, forming": 1.8}, "reaction_energy_with_the_by_product_in_the_gas_eV": {"r²SCAN+rVV10": -0.7, "rev-vdW-DF2": -0.66, "optB88-vdW": -0.7, "HSE06-D3(BJ)": -0.69, "ωB97M-V": -0.69, "spread": "0.04 eV (6%)"}, "desorption_barrier_of_the_by_product_eV": {"r²SCAN+rVV10": 0.43, "rev-vdW-DF2": 0.38, "optB88-vdW": 0.67, "HSE06-D3(BJ)": 0.51, "ωB97M-V": 0.5, "spread": "0.29 eV (67%)"}, "vibrations": "calculated", "log10_prefactor_per_second_at_250_C": 12.5}, "other_reactions": [{"equation": "O–H* + SiH₃(NiPr₂) → O–SiH₂(NiPr₂)* + H₂", "r²SCAN+rVV10": {"reaction_energy_with_the_by_product_in_the_gas_eV": -1.54, "the_same_with_the_product_settled_to_a_lower_form_which_the_rates_do_not_use_eV": -1.64}}]}}, "inhibitor_on_the_clean_surfaces": {"Cu(111)": {"cell": "0.88 nm², 64 atoms before the gas, 4×4 k-points and 510 eV", "whole_molecule": {"held_by": "1 bond between its N and the face's Cu", "shortest_distances_Å": {"its N to the face's Cu": 2.21}, "bader_charge_of_the_bound_molecule_e": 0.06, "binding_energy_eV": {"r²SCAN+rVV10": -1.18, "rev-vdW-DF2": -0.86, "optB88-vdW": -0.96, "spread": "0.32 eV (27%)"}, "vibrations": "calculated", "desorption": {"log10_prefactor_per_second_at_250_C": 17.2, "log10_rate_constant_per_second": {"r²SCAN+rVV10": [4.3, 6.8, 8.4], "rev-vdW-DF2": [8.1, 9.8, 11.0], "optB88-vdW": [6.9, 8.9, 10.2], "spread": [3.8, 3.0, 2.6]}}}, "fastest_reaction_by_r²SCAN+rVV10_at_250_C": {"equation": "aniline → NHPh* + H*, by N–H scission", "doubts": ["Some of these results are doubtful; see the notes after them."], "sort": "scission of its N–H bond", "lengths_at_its_top_Å": {"N–H, parting": 1.62}, "bader_charge_of_the_gas's_atoms_at_its_end_e": -0.78, "reaction_energy_eV": {"r²SCAN+rVV10": -0.78, "rev-vdW-DF2": -0.26, "optB88-vdW": -0.29, "spread": "0.52 eV (67%)"}, "vibrations": "calculated", "log10_prefactor_per_second_at_250_C": 12.5, "notes_on_the_results": {"doubts": ["By r²SCAN+rVV10 at 250 °C its H could return within a second, so its rate holds only if that H is carried off.", "Its reaction energy is that of a lower form of the product, to which no way was calculated."]}}, "other_reactions": [{"equation": "aniline → C₆H₆N* + H*, by C–H scission", "r²SCAN+rVV10": {"reaction_energy_eV": -0.48}}]}, "SiO₂": {"cell": "1.45 nm², 101 atoms before the gas, 1×1 k-points and 540 eV", "whole_molecule": {"held_by": "1 hydrogen bond between its N and the face's H", "shortest_distances_Å": {"its N to the face's H": 1.73}, "bader_charge_of_the_bound_molecule_e": 0.11, "binding_energy_eV": {"r²SCAN+rVV10": -1.13, "rev-vdW-DF2": -1.03, "optB88-vdW": -1.3, "HSE06-D3(BJ)": -1.16, "ωB97M-V": -1.17, "spread": "0.27 eV (24%)"}, "vibrations": "calculated", "desorption": {"log10_prefactor_per_second_at_250_C": 17.4, "log10_rate_constant_per_second": {"r²SCAN+rVV10": [5.1, 7.5, 9.0], "rev-vdW-DF2": [6.3, 8.5, 9.9], "optB88-vdW": [3.1, 5.8, 7.7], "HSE06-D3(BJ)": [4.7, 7.2, 8.8], "ωB97M-V": [4.7, 7.1, 8.7], "spread": [3.2, 2.7, 2.2]}}}, "fastest_reaction_by_r²SCAN+rVV10_at_250_C": {"equation": "OH* + aniline → NHPh* + H₂O", "doubts": ["Some of these results are doubtful; see the notes after them."], "sort": "condensation of its N–H with the face's O–H group", "lengths_at_its_top_Å": {"N–H, parting": 1.34, "O–H, parting": 1.34, "Si–N, forming": 1.85, "H–O, forming": 1.18}, "desorption_barrier_of_the_by_product_eV": {"r²SCAN+rVV10": 0.5, "rev-vdW-DF2": 0.38, "optB88-vdW": 0.46, "HSE06-D3(BJ)": 0.39, "ωB97M-V": 0.47, "spread": "0.12 eV (24%)"}, "vibrations": "calculated", "log10_prefactor_per_second_at_250_C": 11.8, "notes_on_the_results": {"doubts": ["An approximate top stands in for its transition state, so its rate is rough.", "Its top is a saddle that a separate search of ours found, and wasn't converged again here."]}}, "other_reactions": [{"equation": "aniline → NHPh* + H*, by N–H scission, opening one of the face's Si–O bonds", "r²SCAN+rVV10": {"reaction_energy_eV": -0.46}, "notes_on_the_results": {"doubts": ["At 250 °C its product mostly falls back."]}}]}}, "inhibitor_layers": {"Cu(111)": {"form": "a layer of C₆H₆N from aniline, held by N–Cu bonds (aniline → C₆H₆N* + ½ H₂)", "height_Å": 6.4, "bonds_to_the_face": {"N–Cu": {"for_each_molecule": 2.0, "mean_Å": 2.04}}, "share_of_the_face_hidden_from_above": 1.0, "widest_opening_from_above_Å": 0.1, "widest_opening_with_one_missing_Å": 1.8, "energy_of_adding_the_first_eV": {"r²SCAN+rVV10": -0.46, "rev-vdW-DF2": -0.1, "optB88-vdW": -0.18, "spread": "0.36 eV (78%)"}, "loss_by_H₂O": {"equation": "C₆H₆N* + H₂O → aniline + OH*", "doubts": ["Some of these results are doubtful; see the notes after them."], "reaction_energy_with_the_by_product_in_the_gas_eV": {"r²SCAN+rVV10": 0.24, "rev-vdW-DF2": 0.18, "optB88-vdW": 0.34, "spread": "0.16 eV (67%)"}, "the_same_with_the_product_settled_to_a_lower_form_which_the_rates_do_not_use_eV": {"r²SCAN+rVV10": 0.1, "rev-vdW-DF2": 0.03, "optB88-vdW": 0.17, "spread": "0.14 eV (140%)"}, "vibrations": "calculated", "log10_rate_per_molecule_per_second": {"r²SCAN+rVV10": [0.7, 0.9, 1.0], "rev-vdW-DF2": [-0.9, -0.4, 0.0], "optB88-vdW": [-0.5, 0.0, 0.3], "spread": [1.6, 1.3, 1.0]}, "notes_on_the_results": {"doubts": ["The layer is crowded, in that its weakest molecule gains 0.6 eV less than a lone one in r²SCAN+rVV10. Any one molecule's loss can relieve that, so a fast loss may only thin the layer."]}}, "notes_on_the_results": {"doubts": ["At 200 °C, with the inhibitor at 100 Pa and what it gives off at 0.1 Pa, this layer's free energy is about 1.2 eV a cell above that of the clean face, by r²SCAN+rVV10 and a lone molecule's thermal terms. So it would fill only with more of the inhibitor, or less of that gas."]}}, "SiO₂": {"form": "a layer of C₆H₆N from aniline, held by N–Si bonds, in place of some of the face's OH (aniline + OH* → C₆H₆N* + H₂O)", "molecules_in_the_cell": 5, "molecules_per_nm2": 3.4, "height_Å": 3.9, "bonds_to_the_face": {"N–Si": {"mean_Å": 1.7}}, "hydrogen_bonds": {"the face's O–H to its N": {"for_each_molecule": 0.2, "mean_Å": 1.78}, "its N–H to the face's O": {"for_each_molecule": 0.2, "mean_Å": 2.17}}, "share_of_the_face_hidden_from_above": 0.81, "widest_opening_from_above_Å": 3.2, "widest_opening_with_one_missing_Å": 4.3, "energy_of_adding_the_first_eV": {"r²SCAN+rVV10": 0.11, "rev-vdW-DF2": 0.12, "optB88-vdW": -0.07, "HSE06-D3(BJ)": -0.05, "ωB97M-V": 0.0, "spread": "0.19 eV (173%)"}, "notes_on_the_results": {"doubts": ["By r²SCAN+rVV10 this form wouldn't be taken up in 100 s at 100 Pa and then stay for a second, between 100 and 300 °C, so the layer may not form.", "At 200 °C, with the inhibitor at 100 Pa and what it gives off at 0.1 Pa, this layer's free energy is about 0.4 eV a cell above that of a layer of 1 molecule, by r²SCAN+rVV10 and a lone molecule's thermal terms. So it would fill only with more of the inhibitor, or less of that gas."]}}}, "precursor_on_a_full_layer": {"Cu(111)": {"note": "These take the layer as given, though r²SCAN+rVV10 doesn't show it to stay at 350 °C.", "cell": "1.48 nm², with 212 atoms in the slab and its layer, 2×2 k-points and a cutoff of 510 eV", "not_searched": ["The products of scission of its Si–H bond didn't keep their bonds as DFT relaxed them."], "whole_molecule": {"held_by": "no bond or hydrogen bond, going by distances", "shortest_distances_Å": {"its H to an inhibitor's H": 2.24}, "height_of_its_Si_above_the_undisturbed_layer's_highest_heavy_atom_Å": 6.0, "bader_charge_of_the_bound_molecule_e": 0.0, "binding_energy_eV": {"r²SCAN+rVV10": -0.42, "rev-vdW-DF2": -0.4, "optB88-vdW": -0.59, "spread": "0.19 eV (45%)"}, "vibrations": "estimated", "desorption": {"log10_rate_constant_per_second": {"r²SCAN+rVV10": ["at once", "at once", "at once"], "rev-vdW-DF2": ["at once", "at once", "at once"], "optB88-vdW": ["at once", "at once"]}}}}, "SiO₂": "It wasn't calculated, since this layer isn't shown to stay at any of these temperatures, by any of the methods."}, "precursor_on_a_layer_with_one_molecule_missing": {"Cu(111)": {"note": "These take the layer as given, though r²SCAN+rVV10 doesn't show it to stay at 350 °C.", "cell": "1.48 nm², with 199 atoms in the slab and its layer, 2×2 k-points and a cutoff of 510 eV", "whole_molecule": {"held_by": "no bond or hydrogen bond, going by distances", "shortest_distances_Å": {"its H to an inhibitor's H": 2.11}, "height_of_its_Si_above_the_undisturbed_layer's_highest_heavy_atom_Å": 5.6, "bader_charge_of_the_bound_molecule_e": -0.01, "binding_energy_eV": {"r²SCAN+rVV10": -0.39, "rev-vdW-DF2": -0.37, "optB88-vdW": -0.57, "spread": "0.20 eV (51%)"}, "vibrations": "estimated", "desorption": {"log10_rate_constant_per_second": {"r²SCAN+rVV10": ["at once", "at once", "at once"], "rev-vdW-DF2": ["at once", "at once", "at once"], "optB88-vdW": [12.2, "at once", "at once"]}}}, "fastest_reaction_by_r²SCAN+rVV10_at_250_C": {"equation": "[C₆H₅N]H* + SiH₃(NiPr₂) → [C₆H₅N]SiH₃* + HNiPr₂, where the inhibitor's group is in square brackets", "doubts": ["Its way in between the inhibitors wasn't followed all the way from the gas, and may have a higher point.", "Some of these results are doubtful; see the notes after them."], "sort": "an attack at the inhibitor's own N–H", "lengths_at_its_top_Å": {"N–H, parting": 1.34, "H–N, forming": 1.36}, "reaction_energy_with_the_by_product_in_the_gas_eV": {"r²SCAN+rVV10": 1.2, "rev-vdW-DF2": 1.4, "optB88-vdW": 1.57, "spread": "0.37 eV (31%)"}, "desorption_barrier_of_the_by_product_eV": {"r²SCAN+rVV10": 0.49, "rev-vdW-DF2": 0.39, "optB88-vdW": 0.63, "spread": "0.24 eV (49%)"}, "vibrations": "estimated", "log10_prefactor_per_second_at_250_C": 12.4, "notes_on_the_results": {"doubts": ["Its saddle wasn't followed down to the reactants and the products.", "Other bonds changed too, or an inhibitor was pushed up, and the energies include that."]}}, "other_reactions": [{"equation": "SiH₃(NiPr₂) → C₆H₁₆NSi* + H*, by C–H scission", "r²SCAN+rVV10": {"reaction_energy_eV": 1.86}}]}, "SiO₂": "It wasn't calculated, since this layer isn't shown to stay at any of these temperatures, by any of the methods."}, "comparison": {"about": "These are calculated steps on ideal slabs, and no forecast of whether or where a film grows, even where the methods agree. A rule that we built on such steps called 22 of 50 published cases of selective deposition rightly (44%), where always saying “no selectivity” gets 25. What follows comes from the same states as the rates above. The precursor's uptake is how often an empty site gains it for at least a second. Where the bound molecule stays that long, every collision is assumed to count, less any that a calculated saddle before that state turns back. Otherwise it's the collisions times the chance of its likeliest reaction that leaves its central atom there. It has a range where a product can fall back or carry that atom off, or where the whole molecule, if it ignored its neighbours, would fill most sites but leaves within a second, as the further step that uses that state up takes a second or no time. Where r²SCAN+rVV10 has a by-product leave within that second, its calculated exit is the further step, and gives no range. By our own criterion the inhibitor stays where a lone molecule takes the layer's form within 100 s at 100 Pa, and then can't return to the gas within a second. A form that loses an H to a metal, or an acidic one to a bare metallic nitride's N or a metal's adsorbed O (whose hop to the metal is assumed), stays instead unless it's over 0.2 eV uphill in free energy, with that H adsorbed or gone as H₂ at 0.1 Pa, and always where we lack the H's energy. The layer is then taken to be complete, unless heat removes one of its molecules, or takes one over the top of a scission on a metal (other than a β hydrogen's), within a second, which may only thin it, and the precursor then has no rate. Nor has it where a form that wouldn't last crosses such a top, or loses one of two fragments other than H, sooner than it returns to the gas. Otherwise, where no form stays the surface is taken to be clean, though a few molecules may still break there, and where only another form does, whose layer wasn't calculated, the precursor has no rate. A layer is full by our own cut-off on what a further molecule gains, and a missing molecule's site is as it was before the inhibitor came. Further bonds, cross-links and reactions of a molecule's leftover ligands are left out, and only a few sorts of loss were searched. A form that has given off a by-product is assumed not to return, though on a hydroxylated oxide it might, by taking a neighbouring OH's proton.", "the_inhibitor's_fate": {"Cu(111)": {"note": "These leave out its decomposition, which has no calculated rate.", "r²SCAN+rVV10": ["stays but may not fill its layer", "stays only if its by-product can't return", "doesn't stay"], "rev-vdW-DF2": ["doesn't stay", "doesn't stay", "doesn't stay"], "optB88-vdW": ["doesn't stay", "doesn't stay", "doesn't stay"]}, "SiO₂": {"r²SCAN+rVV10": ["reacts too slowly to stay", "reacts too slowly to stay", "reacts too slowly to stay"], "rev-vdW-DF2": ["reacts too slowly to stay", "reacts too slowly to stay", "reacts too slowly to stay"], "optB88-vdW": ["reacts too slowly to stay", "reacts too slowly to stay", "reacts too slowly to stay"], "HSE06-D3(BJ)": ["reacts too slowly to stay", "reacts too slowly to stay", "reacts too slowly to stay"], "ωB97M-V": ["reacts too slowly to stay", "reacts too slowly to stay", "reacts too slowly to stay"]}}, "log10_of_the_precursor's_uptake_on_Cu(111)_over_that_on_SiO₂": {"without the inhibitor": {"r²SCAN+rVV10": [0.0, 0.4, 1.2], "rev-vdW-DF2": [0.1, 1.0, 1.9], "optB88-vdW": [0.0, 0.0, 0.1], "spread": [0.1, 1.0, 1.8]}}, "at_250_C": {"the inhibitor": "By r²SCAN+rVV10, on Cu(111) the inhibitor stays only if its by-product can't return, and on SiO₂ it reacts too slowly to stay. On Cu(111) the layer's form lasts only if the H that it loses is carried off. On Cu(111) H₂O removes a better-held molecule of the layer in about 10^-1 s (C₆H₆N* + H₂O → aniline + OH*, +0.2 eV), which may only thin it, as it's crowded. What that leaves can differ from the calculated gap. On Cu(111) the full layer's free energy is about 1.7 eV a cell above that of the clean face, with its by-product at 0.1 Pa, so it may not fill. On Cu(111) no rate is given for the layer's loss by heat. On SiO₂ the inhibitor would react in about 10^4.9 s, so a longer dose or a slightly lower barrier would leave some of it. On SiO₂ the inhibitor's own barrier is rough, as its top is no saddle. By rev-vdW-DF2 and optB88-vdW, on Cu(111) it doesn't stay.", "without the inhibitor": "By r²SCAN+rVV10, on Cu(111) the precursor is taken up by reacting (SiH₃(NiPr₂) → SiH₂(NiPr₂)* + H*), at about 10^4 s⁻¹. On Cu(111) DFT didn't search for a barrier on the way to that path's start, so the rate may be too high. On Cu(111) that holds only if the H that it loses doesn't return. On SiO₂ the precursor is taken up by reacting (O–H* + SiH₃(NiPr₂) → O–SiH₃* + HNiPr₂), at about 10^4 s⁻¹. Its calculated uptake is within tenfold on the two by r²SCAN+rVV10 and optB88-vdW, but at least tenfold faster on Cu(111) by rev-vdW-DF2. It's over 1 s⁻¹ on both by all 3 methods."}}, "run_times": {"about": "Measured hours of all the calculations that this pair draws on, most of which other records share. A card is a GPU.", "programs": ["dft", "dft", "PET-MAD-S 1.6.0", "simple-dftd3 1.7"], "r²SCAN+rVV10": {"core_hours": 1134.81}, "rev-vdW-DF2": {"core_hours": 218.31}, "optB88-vdW": {"core_hours": 239.46}, "HSE06-D3(BJ)": {"core_hours": 20.43, "card_hours": 0.09}, "ωB97M-V": {"core_hours": 66.97, "card_hours": 0.17}, "searches, and other runs": {"core_hours": 601.73, "card_hours": 0.26}}}